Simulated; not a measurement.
{"formula": "VWMo", "space_group": "C2/m", "property": "relaxed structure and formation energy", "method": {"name": "r²SCAN", "program": "dft", "known_error": "On alloys and other crystals with few anions or none in our tests, it missed measured formation enthalpies by 0.05 eV per atom and volumes by 1.5% on average. Its competing phases and elements may have used any of our builds. Put on one zero, their energies agreed within 0.13 meV per atom in nine of ten, but about one magnetic run in fifty ended in another state."}, "notes": ["A learned potential took the relaxation's first steps, and DFT finished it. No distortion of lower symmetry was looked for, except any that an order of spins or orbitals brings, so the crystal may be unstable against one.", "The values with spin–orbit coupling rest on a further run, with no atom moved. All the others leave it out.", "The hull is built from a list of measured and predicted phases of these elements, in the same method. Most of those were relaxed by a learned potential and then loosely by DFT, which in a few left the potential's cell as it was.", "In our tests the cohesive energies of 22 transition metals missed by 0.4 eV per atom on average, and a compound carries its elements' errors in proportion.", "The states at the Fermi level are averaged over about 0.1 eV.", "The formation energy is relative to bcc V, bcc W and bcc Mo."], "values": {"formation_energy_eV_per_atom": -0.112, "energy_above_hull_meV_per_atom": 5, "cohesive_energy_eV_per_atom": 6.2, "band_gap_eV": 0.0, "states_at_fermi_level_per_eV_per_atom": 0.5, "unenhanced_sommerfeld_coefficient_mJ_per_K2_per_mol_of_atoms": 1.19, "density_g_per_cm3": 12.29, "volume_Å3_per_atom": 14.9, "magnetic_order": "none", "formation_energy_with_spin_orbit_eV_per_atom": -0.102, "band_gap_with_spin_orbit_eV": 0.0, "states_at_fermi_level_with_spin_orbit_per_eV_per_atom": 0.51, "dimensions_of_bonding": 3, "is_polar": false, "nearest_neighbours_Å": {"V–Mo": 2.66, "W–W": 2.66}, "neighbours": {"V": "5 Mo (4 at 2.66 to 2.70 and 1 at 3.12 Å), 6 W (3 at 2.68 to 2.70 and 3 at 3.09 to 3.10 Å) and 3 V (1 at 2.71 and 2 at 3.09 Å)", "W": "2 W at 2.66 and 2.70 Å, 6 V (3 at 2.68 to 2.70 and 3 at 3.09 to 3.10 Å) and 6 Mo (3 at 2.69, 1 at 3.09 and 2 at 3.10 Å)", "Mo": "5 V (4 at 2.66 to 2.70 and 1 at 3.12 Å), 6 W (3 at 2.69, 1 at 3.09 and 2 at 3.10 Å) and 3 Mo (1 at 2.70 and 2 at 3.12 Å)"}, "lowest_mixture_of_other_formulas": [{"formula": "V2Mo3", "space_group": "R-3m", "share_of_atoms": 0.556, "formation_energy_eV_per_atom": -0.137, "structure_is_from": "Alexandria"}, {"formula": "VW3", "space_group": "Fm-3m", "share_of_atoms": 0.444, "formation_energy_eV_per_atom": -0.092, "structure_is_from": "the Materials Project"}], "energy_above_that_mixture_meV_per_atom": 5}, "structure": {"cell": {"a": 9.304, "b": 4.371, "c": 5.358, "beta": 124.87}, "sites": [["V", "4i", 0.1674, 0, 0.2512], ["W", "4i", 0.4994, 0, 0.2472], ["Mo", "4i", 0.1671, 0, 0.7474]], "relaxed_in": "r²SCAN", "before_relaxation": {"source": "a calculated one from the Alexandria database", "space_group": "C2/m", "cell": {"a": 9.377, "b": 4.391, "c": 5.389, "beta": 125.02}, "sites": [["V", "4i", 0.1671, 0, 0.2507], ["W", "4i", 0.4999, 0, 0.2479], ["Mo", "4i", 0.1672, 0, 0.7478]]}}, "notes_on_the_results": {"notes": ["Another structure of this formula, one from OQMD in space group I4mm, lies 5 meV per atom below the crystal. That structure has a formation energy of −0.117 eV per atom and 14.8 Å³ per atom, and is listed with 3 atoms in its primitive cell. On its own mesh of k-points, that structure's gap is zero in r²SCAN.", "No lower state came from starting with parallel or opposed spins."]}, "run_times": {"relaxation_and_ground_state": ["The learned potential PET-OMat, first guess at the structure, which DFT may not use (6 atoms): 12 s on 4 vCPUs (AMD EPYC).", "r²SCAN single point, 10 runs (6 atoms): from 6 s (384 k-points, light settings) to 19 s (384 k-points, spin-polarised, light settings) on 4 vCPUs (AMD EPYC), summing to 1.9 min.", "r²SCAN single point, 4 runs (12 atoms, 192 k-points, spin-polarised, light settings): 10 to 14 s each on 16 vCPUs (AMD EPYC), summing to 46 s.", "r²SCAN relaxation, 2 runs (6 atoms, 6 steps): 9 s (480 k-points) and 14 s (972 k-points) on 16 vCPUs (AMD EPYC).", "r²SCAN single point with band energies (6 atoms, 588 k-points, bands at 614 k-points): 11 s on 16 vCPUs (AMD EPYC).", "r²SCAN single point with density of states (6 atoms, 240 k-points, 1,920-point k-mesh for the density of states): 8 s on 16 vCPUs (AMD EPYC).", "r²SCAN+SOC single point with density of states (6 atoms, 240 k-points, 1,920-point k-mesh for the density of states): 20 s on 16 vCPUs (AMD EPYC).", "Together these used 37 vCPU-minutes."]}}